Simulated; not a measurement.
{"formula": "La2Ru7B8", "space_group": "P4_2/m", "property": "Mössbauer parameters", "of": {"nucleus": "99Ru"}, "method": {"name": "r²SCAN", "program": "dft", "known_error": "In our tests its isomer shifts missed 11 measured ones by 0.06 mm/s on average, of a range of 1.9."}, "notes": ["The parameters are for atoms at rest. Velocities are for the γ ray of 89.4 keV. The coupling is eQVzz, for the excited level's tabulated quadrupole moment Q of +231 mb (Stone, IAEA, INDC(NDS)-0833, 2021). A site's number counts its element's sites in the structure's order.", "The isomer shift is against Ru metal, from the density at the nucleus by a straight line that is fitted to the measured shifts of 11 sites. Four of those are complex ions, which we calculated in salts of our own choice. We haven't compared this nucleus's calculated couplings with measured ones."], "values": {"sites": {"Ru1": {"isomer_shift_mm_per_s": 0.04, "quadrupole_coupling_mm_per_s": 0.71, "Vzz_1e21_V_per_m2": 9.16, "asymmetry": 0, "Vzz_axis": "along c"}, "Ru2": {"isomer_shift_mm_per_s": -0.24, "quadrupole_coupling_mm_per_s": 0.26, "Vzz_1e21_V_per_m2": 3.37, "asymmetry": 0.32, "Vzz_axis": "at right angles to c"}, "Ru3": {"isomer_shift_mm_per_s": -0.29, "quadrupole_coupling_mm_per_s": 0.2, "Vzz_1e21_V_per_m2": 2.64, "asymmetry": 0.67, "Vzz_axis": "at 71° to its shortest bond (to B)"}}, "mean_isomer_shift_mm_per_s": -0.23}, "structure": {"cell": {"a": 6.457, "c": 10.087}, "sites": [["La", "4j", 0.1218, 0.2669, 0], ["Ru", "2e", 0, 0, 0.25], ["Ru", "4j", 0.3983, 0.7158, 0], ["Ru", "8k", 0.205, 0.5998, 0.2528], ["B", "4h", 0.5, 0.5, 0.1581], ["B", "4i", 0, 0.5, 0.4108], ["B", "8k", 0.1039, 0.2765, 0.3285]], "relaxed_in": "r²SCAN", "starting_structure": "a guess, made by putting other elements into another crystal's structure, and relaxing or resizing it with learned potentials"}, "ground_state": {"method": "r²SCAN", "program": "dft", "energy_above_hull_meV_per_atom": 0, "magnetic_order": "none"}, "notes_on_the_results": {"notes": ["By Löwdin's projections, Ru1's d orbitals hold 7.27 electrons, and dxy + dx²−y² − (dxz + dyz)/2 − dz² is −0.49, with z along the axis of Vzz; Ru2's d orbitals hold 7.18 electrons, and dxy + dx²−y² − (dxz + dyz)/2 − dz² is +0.20, with z along the axis of Vzz; Ru3's d orbitals hold 7.19 electrons, and dxy + dx²−y² − (dxz + dyz)/2 − dz² is −0.16, with z along the axis of Vzz. These counts move charge from anions to cations, so they compare only between sites with like neighbours, and to about 0.03 electron. A positive imbalance makes Vzz more positive, but uneven p orbitals, which aren't counted, often outweigh it."]}, "run_times": {"this_property": ["r²SCAN single point with electric field gradients, 2 runs (34 atoms): 13 s (128 k-points) and 19 s (256 k-points) on 16 vCPUs (AMD EPYC).", "r²SCAN single point (34 atoms, 216 k-points): 42 s on 16 vCPUs (Intel Xeon).", "Together these used 20 vCPU-minutes."]}}